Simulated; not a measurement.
{"formula": "K6O2IBr", "space_group": "P4/mmm", "property": "spin–orbit splittings at the band edges", "method": {"name": "r²SCAN with spin–orbit coupling", "program": "dft", "known_error": "In our tests on 11 semiconductors with no atom heavier than tellurium, r²SCAN's split-off energies were typically 5% under the measured ones (in Carrier and Wei, arXiv:cond-mat/0403409), while its gaps are usually too narrow, and its spin splittings have had only one test against measurement (Sakano et al., arXiv:1205.3005)."}, "notes": ["The bands, and so the gap, were made self-consistent with spin–orbit coupling, with no atom moved.", "The crystal has an inversion, which with time reversal keeps every level twofold, so no band's spins are split.", "The remaining notes are on the crystal's structure and ground state.", "The gap in r²SCAN+rVV10 is typically 20 to 30% too narrow, by our tests."], "values": {"r²SCAN_gap_without_the_coupling_eV": 1.52, "r²SCAN_gap_with_the_coupling_eV": 1.51, "valence_top_at": "Γ", "conduction_bottom_at": "Γ", "valence_spin_splitting_meV": 0, "valence_spin_splitting_coefficient_α_eV_Å": 0, "conduction_spin_splitting_meV": 0, "conduction_spin_splitting_coefficient_α_eV_Å": 0}, "structure": {"cell": {"a": 7.354, "c": 5.196}, "sites": [["K", "2e", 0, 0.5, 0.5], ["K", "4j", 0.2552, 0.2552, 0], ["O", "2f", 0, 0.5, 0], ["I", "1b", 0, 0, 0.5], ["Br", "1d", 0.5, 0.5, 0.5]], "relaxed_in": "r²SCAN+rVV10", "starting_structure": "a calculated one, made by putting other elements into a structure from the Materials Project or the Crystallography Open Database and relaxing it with the learned potential PET-OMat"}, "ground_state": {"method": "r²SCAN+rVV10", "program": "dft", "energy_above_hull_meV_per_atom": 2, "magnetic_order": "none"}, "notes_on_the_results": {"notes": ["Without the coupling, neither edge is a threefold level that lies clear of the other bands, so no split-off energy is given."]}, "run_times": {"this_property": ["r²SCAN single point, 2 runs (10 atoms): 7 s (45 k-points) and 8 s (175 k-points) on 4 vCPUs (AMD EPYC).", "r²SCAN single point with band energies, 2 runs (10 atoms, 45 k-points): 3 s (bands at 3 k-points) and 15 s (bands at 43 k-points) on 4 vCPUs.", "r²SCAN+SOC single point with band energies (10 atoms, 45 k-points, with a search for the band edges over many further k-points): 10 s on 16 vCPUs (Intel Xeon).", "Together these used 4.9 vCPU-minutes."]}}